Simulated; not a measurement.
{"formula": "CaB2O2(OH)4", "space_group": "C2/c", "property": "elastic stiffness", "method": {"name": "r²SCAN, from the stresses under strains of about 1% with the atoms relaxed, at 0 K", "program": "dft", "known_error": "In our tests of r²SCAN on semiconductors and insulators without moments, the bulk modulus was typically 6% from the measured one (167 crystals), and the shear modulus 4%, mostly too high (57)."}, "notes": ["The constants are the independent ones, in Voigt's notation, with x along a and y in the plane of a and b.", "The first three moduli are a polycrystal's, as Hill's means of Reuss's and Voigt's bounds, and they give the sound speeds and the Debye temperature. The hydrostatic bulk modulus is a single crystal's, in the limit of zero pressure. The minimum conductivity is Cahill's estimate of what vibrations alone would carry in the same solid fully disordered, at high temperature, and isn't the crystal's.", "An elastically stable crystal can still have unstable vibrations.", "The remaining notes are on the crystal's structure and ground state.", "The gap in r²SCAN is typically 20 to 30% too narrow, by our tests."], "structure": {"cell": {"a": 10.02, "b": 9.524, "c": 4.42, "beta": 90.97}, "sites": [["Ca", "4e", 0, 0.2101, 0.25], ["H", "8f", 0.1149, 0.4759, 0.369], ["H", "8f", 0.2025, 0.2801, 0.7262], ["B", "8f", 0.2082, 0.0689, 0.8113], ["O", "8f", 0.1429, 0.2007, 0.7061], ["O", "8f", 0.142, 0.4166, 0.1997], ["O", "8f", 0.1669, 0.049, 0.1238]], "relaxed_in": "r²SCAN", "starting_structure": "a measured one from the Crystallography Open Database"}, "values": {"bulk_modulus_GPa": 77.0, "shear_modulus_GPa": 41.6, "young_modulus_GPa": 106, "poisson_ratio": 0.27, "elastically_stable": true, "elastic_constants_GPa": {"C11": 147, "C12": 39.0, "C13": 32.3, "C22": 111, "C23": 60.1, "C33": 199, "C44": 63.0, "C55": 20.6, "C66": 44.6, "C15": -12.6, "C25": -8.0, "C35": 11.1, "C46": -7.3}, "density_g_per_cm3": 2.55, "hydrostatic_bulk_modulus_GPa": 74.0, "bulk_modulus_bounds_GPa": [74.0, 80.0], "shear_modulus_bounds_GPa": [35.8, 47.3], "universal_anisotropy_index": 1.7, "bulk_over_shear_modulus": 1.85, "young_moduli_along_x_y_z_GPa": [127, 83.0, 151], "linear_compressibilities_along_x_y_z_per_TPa": [5.01, 6.49, 2.01], "longitudinal_sound_speed_km_per_s": 7.21, "transverse_sound_speed_km_per_s": 4.04, "mean_sound_speed_km_per_s": 4.5, "debye_temperature_K": 666, "minimum_lattice_thermal_conductivity_W_per_m_K": 2.1}, "measured": ["Measured: density 2.54 g/cm³ (vimsite)."], "ground_state": {"method": "r²SCAN", "program": "dft", "energy_above_hull_meV_per_atom": 0, "magnetic_order": "none"}, "run_times": {"this_property": ["r²SCAN relaxation in a fixed cell for the elastic constants, 9 runs (26 atoms, 90 k-points): from 11 s (4 steps) to 19 s (7 steps) on 16 vCPUs (AMD EPYC), summing to 2.3 min."]}}